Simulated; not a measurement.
{"formula": "CaMnGe2O7", "space_group": "C2", "property": "orbital make-up of the electronic states", "method": {"name": "r²SCAN+U (U = 1.7 eV on Mn), with Löwdin's projections of the states", "program": "our DFT code", "known_error": "In our tests on eleven compounds of Cr to Ni, VASP's U, which acts on other orbitals than our DFT code's, gave the d states 1 to 9 points more of the valence edge, in one made the lowest empty state another band's, and moved the d states' centre up by up to 0.4 eV and the anion's p down by up to 0.6 in the five where those were compared, while another choice of orbitals often changes a share by 10 to 60% of itself."}, "notes": ["Our DFT code projects the states on free atoms' orbitals, made orthogonal by Löwdin's method, and our own script averages over energy, so counts and shares are approximate.", "A shell's centre is the mean energy of the middle 80% of its filled states, over all its element's atoms, and its marks are the means around their 10% and 90% points. Its count includes its share of the bonds, so a formally empty shell has one too.", "What a shell has below the lowest energy that is counted, as in the 2s bands of N, O and F, is left out, so its count can be short.", "Energies are from the valence-band top, and states are counted down to −12 eV, or −17 for Ge 4s. A shell may have gaps between its marks, so its centre is a mean and needn't be a level. Weight in a distant band can pull a mark far out, and the centre too.", "The U lowers the filled states of the shell that it acts on and raises the empty ones, so these figures depend on its size.", "The shares of the highest filled and the lowest empty state are means over any states that are degenerate with them. Those within 0.3 eV can differ, since a flatter band nearby can outweigh that state.", "The rest of the states lies in shells that aren't named, such as most elements' outer s, or in no orbital, as between the atoms. Most metals' empty p shells aren't projected on, so their neighbours' counts and shares take in part of that weight.", "The empty d shell of Ca is projected on for the shares, and not for the counts.", "The d shell of Ca is wide enough to take in part of the neighbours' states, so its weight in the filled states can be too high.", "The remaining notes are on the crystal's structure and ground state.", "In our tests on oxides, the gap in r²SCAN with a U missed measured ones by 0.5 eV on average, and was about as often too wide as too narrow.", "r²SCAN+U can choose the wrong magnetic order, or give one to a crystal that really has none."], "caution": "The crystal's structure or ground state is in some doubt; see the notes after the results.", "values": {"filled_shells": {"Mn 3d": {"electrons_per_atom": 4.7, "centre_eV": -3.89, "lower_mark_eV": -5.6, "upper_mark_eV": -1.2}, "Ge 4s": {"electrons_per_atom": 0.5, "centre_eV": -7.3, "lower_mark_eV": -8.2, "upper_mark_eV": -4.7}, "Ge 4p": {"electrons_per_atom": 0.9, "centre_eV": -4.14, "lower_mark_eV": -5.7, "upper_mark_eV": -1.9}, "O 2p": {"electrons_per_atom": 5.0, "centre_eV": -2.41, "lower_mark_eV": -5.7, "upper_mark_eV": -0.5}}, "shares_within_0.3_eV_of_the_valence_band_top_percent": {"O 2p": 93, "Mn 3d": 5, "Ca 3d": 1, "Ge 4p": 1, "the rest": 1}, "shares_within_0.3_eV_of_the_conduction_band_bottom_percent": {"Mn 3d": 52, "O 2p": 32, "Ge 4p": 3, "Ge 4s": 2, "Ca 3d": 1, "the rest": 9}, "shares_of_the_highest_filled_state_percent": {"O 2p": 98, "Mn 3d": 1, "the rest": 1}, "shares_of_the_lowest_empty_state_percent": {"Mn 3d": 53, "O 2p": 30, "Ge 4p": 3, "Ge 4s": 2, "Ca 3d": 1, "the rest": 10}, "other_spins_edge_below_the_valence_band_top_eV": 0.04, "other_spins_edge_above_the_conduction_band_bottom_eV": 1.52, "top_and_bottom_have_opposite_spins": true}, "structure": {"cell": {"a": 6.794, "b": 8.246, "c": 4.703, "beta": 99.88}, "sites": [["Ca", "2a", 0, 0, 0], ["Mn", "2a", 0, 0.599, 0], ["Ge", "4c", 0.2238, 0.2663, 0.4265], ["O", "2b", 0, 0.1752, 0.5], ["O", "4c", 0.1113, 0.7757, 0.2464], ["O", "4c", 0.1796, 0.4443, 0.2268], ["O", "4c", 0.2081, 0.6077, 0.786]], "relaxed_in": "r²SCAN+U (U = 1.7 eV on Mn)", "starting_structure": "a calculated one from the Alexandria database"}, "ground_state": {"method": "r²SCAN+U", "program": "our DFT code", "energy_above_hull_meV_per_atom": 84, "magnetic_order": "ferromagnetic", "kind_of_order_is_decided_in_this_method": false}, "notes_on_the_results": {"notes": ["The remaining notes are on the crystal's structure and ground state.", "The magnetic order is undecided, since the lowest states are too close to rank with confidence."]}, "run_times": {"this_property": ["Our DFT code, r²SCAN+U single point with density of states, 2 runs (11 atoms, 150 k-points, 1,452-point k-mesh for the density of states, spin-polarised): 66 to 74 s each on 16 vCPUs (AMD EPYC).", "Of these, the runs added for the analysis of the shells (methods run: r²SCAN+U) used 18 vCPU-minutes.", "Of these, the runs added for the analysis of the band edges (methods run: r²SCAN+U) used 20 vCPU-minutes.", "A calculation may also rest on runs that weren't added for it."]}}